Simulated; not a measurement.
{"formula": "Sc3CS2", "space_group": "Immm", "property": "relaxed structure and formation energy", "method": {"name": "r²SCAN", "program": "dft", "known_error": "On compounds other than oxides and halides in our tests, it missed measured formation enthalpies by 0.06 eV per atom and volumes by 1.6% on average. Its competing phases and elements may have used any of our builds. Put on one zero, their energies agreed within 0.13 meV per atom in nine of ten, but about one magnetic run in fifty ended in another state."}, "notes": ["A learned potential took the relaxation's first steps, and DFT finished it. No distortion of lower symmetry was looked for, except any that an order of spins or orbitals brings, so the crystal may be unstable against one.", "The hull is built from a list of measured and predicted phases of these elements, in the same method. Most of those were relaxed by a learned potential and then loosely by DFT, which in a few left the potential's cell as it was.", "In our tests the cohesive energies of 22 transition metals missed by 0.4 eV per atom on average, and a compound carries its elements' errors in proportion.", "The states at the Fermi level are averaged over about 0.1 eV.", "A label such as Sc1 counts that element's sites, in the structure's order.", "The formation energy is relative to hcp Sc (ferromagnetic in r²SCAN, unlike the real metal; the moments lower that metal by about 40 meV per Sc atom), graphite and orthorhombic S₈."], "structure": {"cell": {"a": 3.489, "b": 5.043, "c": 10.974}, "sites": [["Sc", "2a", 0, 0, 0], ["Sc", "4i", 0, 0, 0.3621], ["C", "2d", 0.5, 0, 0.5], ["S", "4j", 0.5, 0, 0.1725]], "relaxed_in": "r²SCAN", "before_relaxation": {"source": "a calculated one from the Open Quantum Materials Database", "space_group": "Immm", "cell": {"a": 3.492, "b": 5.05, "c": 10.981}, "sites": [["Sc", "2a", 0, 0, 0], ["Sc", "4i", 0, 0, 0.362], ["C", "2d", 0.5, 0, 0.5], ["S", "4j", 0.5, 0, 0.1731]]}}, "values": {"formation_energy_eV_per_atom": -1.74, "energy_above_hull_meV_per_atom": 36, "cohesive_energy_eV_per_atom": 6.01, "band_gap_eV": 0.0, "states_at_fermi_level_per_eV_per_atom": 0.28, "unenhanced_sommerfeld_coefficient_mJ_per_K2_per_mol_of_atoms": 0.66, "density_g_per_cm3": 3.63, "volume_Å3_per_atom": 16.09, "magnetic_order": "none", "dimensions_of_bonding": 3, "is_polar": false, "nearest_neighbours_Å": {"Sc–C": 2.31, "Sc–S": 2.55}, "neighbours": {"Sc1": "2 C at 2.52 Å, 4 S at 2.57 Å and 10 Sc (8 at 3.42 and 2 at 3.49 Å) [ScC₂S₄ octahedron, angles 85 to 95°]", "Sc2": "2 C at 2.31 Å (98° apart), 4 S (2 at 2.55 and 2 at 2.72 Å) and 7 Sc (1 at 3.03, 4 at 3.42 and 2 at 3.49 Å) [ScC₂S₄ octahedron, angles 80 to 98°]", "C": "6 Sc (4 at 2.31 and 2 at 2.52 Å)", "S": "6 Sc (2 at 2.55, 2 at 2.57 and 2 at 2.72 Å)"}, "lowest_mixture_of_other_formulas": [{"formula": "Sc2CS", "space_group": "R-3m", "share_of_atoms": 0.5, "formation_energy_eV_per_atom": -1.551, "structure_is_from": "Alexandria"}, {"formula": "Sc6CS5", "space_group": "C2/m", "share_of_atoms": 0.5, "formation_energy_eV_per_atom": -1.96, "structure_is_from": "Alexandria"}], "energy_above_that_mixture_meV_per_atom": 15}, "notes_on_the_results": {"notes": ["Through its 2 C and 4 S, each Sc shares edges with 12 Sc, and corners with 6 Sc (Sc–C/S–Sc 163 to 180°).", "The crystal lies 36 meV per atom above another structure of this formula, one built by analogy with a form of Sc₆C₂OS₃, in space group C2/m. That structure has a formation energy of −1.777 eV per atom and 16.1 Å³ per atom, and is listed with 12 atoms in its primitive cell. On its own mesh of k-points, that structure's gap is zero in r²SCAN.", "The relaxed crystal is itself among the listed phases, one from OQMD.", "No lower state came from starting with parallel or opposed spins."]}, "run_times": {"relaxation_and_ground_state": ["The learned potential PET-MAD, first guess at the structure, which DFT may not use (6 atoms): 11 s on 4 vCPUs (AMD EPYC).", "r²SCAN single point, 10 runs: from 7 s (6 atoms, 432 k-points, light settings) to 24 s (12 atoms, 160 k-points, spin-polarised, light settings) on 4 vCPUs (AMD EPYC), summing to 1.8 min.", "r²SCAN single point, 3 runs (12 atoms, spin-polarised, light settings): from 10 s (240 k-points) to 12 s (216 k-points) on 16 vCPUs (AMD EPYC), summing to 33 s.", "r²SCAN relaxation (6 atoms, 432 k-points, 6 steps): 16 s on 4 vCPUs (AMD EPYC).", "r²SCAN relaxation (6 atoms, 960 k-points, 5 steps): 10 s on 16 vCPUs (AMD EPYC).", "r²SCAN single point with band energies (6 atoms, 480 k-points, bands at 408 k-points): 9 s on 16 vCPUs (AMD EPYC).", "Together these used 23 vCPU-minutes."]}}